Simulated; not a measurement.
{"formula": "CrAlP", "space_group": "I4mm", "property": "effective masses", "method": {"name": "r²SCAN without spin–orbit coupling or phonons, as the bare bands' conductivity masses, averaged over each edge's carriers at 300 K", "program": "The DFT code and BoltzTraP2 26.3.1", "known_error": "We have no test on the edges of a gap that may lie between d levels, whose masses depend strongly on the functional."}, "notes": ["A carrier's mass is the harmonic mean over directions.", "The distance to the next band is the least at one k-point, among the states within 0.1 eV of the edge.", "Values are capped at 50 mₑ. A heavier mass is only rough, and the interpolation's noise can make it far too light.", "Coordinates of k are in the reciprocal axes of the conventional cell.", "The remaining notes are on the crystal's structure and ground state.", "r²SCAN puts the magnetic metals Cr, Fe and Co too low in energy beside many of their compounds, so one that has been made can seem unstable, most of all where that element is among its competing phases."], "caution": "Some of these results are doubtful; see the notes after them.", "values": {"electron_mass_mₑ": 0.63, "electron_masses_by_direction_mₑ": {"in the ab plane": 0.63, "along c": 0.61}, "electron_density_of_states_mass_mₑ": 1.5, "effective_density_of_conduction_states_at_300_K_per_cm3": 4.7e+19, "conduction_bottom_at": "near k = (0.19, 0, 1)", "distance_to_the_next_conduction_band_eV": 1.09, "hole_mass_mₑ": 0.8, "hole_masses_by_direction_mₑ": {"in the ab plane": 0.53, "along c": "over 50"}, "hole_density_of_states_mass_mₑ": 2.1, "effective_density_of_valence_states_at_300_K_per_cm3": 7.5e+19, "valence_top_at": "zone-boundary point k = (0, 0, 1)", "distance_to_the_next_valence_band_eV": 1.15}, "structure": {"cell": {"a": 3.032, "c": 7.942}, "sites": [["Cr", "2a", 0, 0, 0], ["Al", "2a", 0, 0, 0.3156], ["P", "2a", 0, 0, 0.6308]], "relaxed_in": "r²SCAN", "starting_structure": "a calculated one from the Alexandria database"}, "ground_state": {"method": "r²SCAN", "program": "dft", "energy_above_hull_meV_per_atom": 208, "magnetic_order": "none"}, "notes_on_the_results": {"notes": ["Holes, whose edge lies at the zone-boundary point k = (0, 0, 1): 0.53 mₑ in the ab plane and 88 along c, with a harmonic mean of 0.80. Their density-of-states mass, with all bands and valleys, is 2.07 mₑ. At the edge's own wavevector, the next band lies 1.44 eV lower. Among the states within 0.1 eV of the edge, that vertical distance falls to about 1.15 eV.", "The gap of these bands, 0.14 eV, is well under HSE06's with spin–orbit coupling, 0.57, but HSE06 can overstate the gaps of such compounds, so either may be the nearer.", "The remaining notes are on the crystal's structure and ground state.", "In r²SCAN, a gap as narrow as this crystal's is often half the real one, or less."]}, "run_times": {"this_property": ["r²SCAN single point with band energies, 5 runs (3 atoms, 576 k-points): from 6 s (bands at 153 k-points) to 7 s (bands at 320 k-points) on 4 vCPUs (AMD EPYC), summing to 32 s.", "BoltzTraP2, band interpolation and Boltzmann transport (3 atoms, 2 bands, 649 irreducible k-points): 15 s on 4 vCPUs (AMD EPYC).", "Together these used 3.1 vCPU-minutes."]}}